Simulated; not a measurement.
{"property": "core-level binding energies and their shifts (XPS)", "surface": "bare Mo(110)", "species": "NH (imidogen), adsorbed whole. Its N is bonded to 3 Mo of the surface, in a hollow with no atom of the next layer beneath it.", "structure_from": "r²SCAN+rVV10 in our DFT code relaxed it, after a search with a learned potential. It's the lowest structure found in which the adsorbate stays whole, and its reactions, which may lead lower, weren't searched for. In that functional it lies at -5.98 eV from the clean slab and the free adsorbate.", "series": ["Core levels after adsorption of NHx on bare Mo(110), changing the number of H", "Core levels after adsorption of NH on the close-packed faces of bare metals, changing the metal", "Core levels after adsorption of NH on the metals, nitrides and oxides that meet in selective deposition, changing the surface"], "slab": "The slab was cut from the bulk crystal, with 4 atomic layers. The lowest 2 are held at the bulk's places. Here its cell has 64 Mo, N and H in all, on 1.12 nm², which makes 0.89 of the added species per nm².", "definition": "A binding energy is the energy that takes one electron out of that atom's core shell, with the other electrons relaxed and the nuclei held, as in the main line of an X-ray photoelectron spectrum (XPS). It counts from the Fermi level. For a shift from a gas, the clean face's work function is added. A shift is this line less the other, so that a positive one is a higher binding energy. Its initial-state part is the change in the depth of the shell's Kohn–Sham level without a hole, and its final-state part is the rest, which is negative where the hole is better screened. Satellites, multiplets and vibrations are left out.", "method": "Plane-wave PAW DFT in VASP 6.6.1, in r²SCAN, RPBE and PBEsol, all on that one structure, with a cutoff of 450 eV, real-space projectors, Gaussian smearing of 0.15 eV, a Γ-centred 3×3 mesh, and the Coulomb kernel cut off across the vacuum. The PAW files are Mo_sv, N_GW and H. Each energy is the difference of two self-consistent total energies, with and without the hole (ΔSCF). The hole is spherical and has no spin, and the rest of the core is frozen. The runs have no spin. The electron goes to the Fermi level. Our own classical correction, for a charge and its mirror image with the calculated dipole, takes out the repulsion of the hole's periodic images. Charges are Bader's, from critic2, and count the hole's own. They're only a rough guide to a shift, since a hole makes its atom's basin swell, and the border between two atoms of one element moves easily. So a species' gain of Bader electrons overstates what the hole draws from the slab, most of all where its atom is bonded to the surface. A bond here is a distance within about 0.4 Å of the sum of two covalent radii.", "scale": "The calculation gives only differences, so each functional is made to match one measured line of each element, which no shift depends on: N 1s at 405.52 eV in NH3 gas (as given by Jana and Herbert, 2023); Mo 3d5/2 at 227.9 eV from the Fermi level in molybdenum (as given by the X-Ray Data Booklet).", "known_errors": "Our lab check was on faces of metals, clean and with atoms or small molecules. r²SCAN missed 19 measured shifts of the substrate's own top atoms by 0.07 eV on average, or 20% of their mean size (RPBE by 0.06 eV and PBEsol by 0.06 eV), and by 0.1 at most, and had the right sign in 15 of the 15 of 0.2 eV or more. It missed 34 binding energies by 0.20 eV on average, or 0.05% (RPBE by 0.26 eV and PBEsol by 0.27 eV), and by 0.7 at most. In a change of those from one species or surface to another it missed by 0.29 eV, or 23% of the changes' mean size. That met our own marks. On the molecules by which we chose the PAW files, r²SCAN's shifts differed on average from those of all-electron PySCF, whose whole core relaxes, by 0.04 eV for N (1%; 8 molecules; 0.02 eV in the final-state part alone) and 0.17 eV for Mo (3%; 4 molecules; 0.04 eV in the final-state part alone). In tests on Al, Cu or Ru, a line moved by 0.02 eV on average and 0.07 at most with the holes twice as far apart, at the same coverage (6 holes, in PBEsol); by 0.01 eV on average and 0.02 at most with a finer k-mesh (6 holes, in PBEsol); by 0.04 eV on average and 0.14 at most with a cutoff of 600 eV and exact projectors (6 holes, in r²SCAN). At the top of a tall species the holes' distance moved one by 0.11 eV. No thicker slab of a metal was tested. No shift of a surface species from a free molecule was checked against measurements, and such a one also has the error of the face's vacuum level. The lines are for this coverage, and include the field of the species in the other cells. In three PBEsol tests outside metals, a quarter of the coverage moved a line by 0.14 to 0.37 eV, or 14 to 27% of the species' change to the vacuum level. A line also depends on its structure: bonds 0.02 Å shorter moved one molecule's Hf 4f by 0.22 eV.", "substrate": {"about": "Its own lines are of a hole in a supercell of 64 atoms of the bulk crystal, at the slab's calculated lattice. The scales' crystals have lattices of their own, so even a pure metal's line can differ a little from the one that sets its scale.", "binding_energy_eV": {"Mo 3d5/2": {"r²SCAN": 227.9, "RPBE": 227.9, "PBEsol": 227.9}}, "clean_face's_work_function_eV": {"r²SCAN": 4.63, "RPBE": 4.45, "PBEsol": 4.74}, "work_function_with_the_species_in_r²SCAN_eV": 4.39}, "lines": [{"line": "N 1s", "atom": "N1", "which_is": "N in NH, bonded to H, and to 3 Mo of the surface", "atoms_like_it_with_itself": 1, "bond_lengths_ang": {"H": [1.02], "surface Mo": [2.08, 2.08, 2.12]}, "height_over_the_clean_face's_outermost_heavy_atom_ang": 1.3, "binding_energy_eV": {"r²SCAN": 397.25, "RPBE": 397.33, "PBEsol": 397.48}, "shifts": [{"from": "free NH3's N bonded to 3 H", "eV": {"r²SCAN": -3.64, "RPBE": -3.75, "PBEsol": -3.3}, "initial-state_part_in_r²SCAN_eV": 1.53, "final-state_part_in_r²SCAN_eV": -5.17}], "in_r²SCAN": {"bader_charge_without_and_with_the_hole_e": [-1.43, -1.33], "species'_gain_of_bader_electrons_with_the_hole": 0.7, "correction_for_the_hole's_images_already_included_eV": 0.0}}, {"line": "Mo 3d5/2", "atom": "Mo2", "which_is": "surface Mo bonded to 10 Mo, and to N of the species", "atoms_like_it_with_itself": 3, "bond_lengths_ang": {"Mo": "2.68 to 3.18", "species N": [2.08]}, "height_over_the_clean_face's_outermost_heavy_atom_ang": 0.1, "binding_energy_eV": {"r²SCAN": 227.91, "RPBE": 227.88, "PBEsol": 227.88}, "shifts": [{"from": "the substrate's own line", "eV": {"r²SCAN": 0.02, "RPBE": -0.02, "PBEsol": -0.02}, "initial-state_part_in_r²SCAN_eV": 0.15, "final-state_part_in_r²SCAN_eV": -0.13}], "in_r²SCAN": {"bader_charge_without_and_with_the_hole_e": [0.28, -0.17], "range_of_the_like_atoms'_initial-state_shifts_from_this_one_eV": [-0.16, 0.0], "correction_for_the_hole's_images_already_included_eV": 0.0}}], "agreement_of_the_functionals": {"shifts_whose_sign_they_agree_on": 1, "shifts_whose_sign_they_disagree_on": 0, "other_shifts_within_0.1_eV_of_zero_in_one_or_more": 1, "their_mean_span": "0.24 eV, or 13% of the shifts' mean size"}, "clean_face's_top_atoms'_binding_energies_in_r²SCAN_eV": ["Mo bonded to 10 Mo, 0.0 Å deep: 227.71", "Mo bonded to 14 Mo, 2.1 Å deep: 228.03"], "structure": {"about": "In Å, with z along the outward normal. The atoms with lines are numbered, and the rest of the species and the slab's nearest atoms follow.", "cell_ang": [[10.891, 0.0, 0.0], [-3.63, 10.268, 0.0], [0.0, 0.0, 19.0]], "atoms": ["N1 0.00 0.00 0.00", "Mo2 1.37 0.98 -1.22", "H 0.06 -0.03 1.02", "Mo -0.47 -1.62 -1.22", "Mo -1.41 1.00 -1.22", "Mo 4.05 0.97 -1.28", "Mo 0.44 -0.31 -3.40", "Mo 2.28 2.26 -3.44", "Mo 0.45 3.54 -1.29", "Mo 2.33 -1.65 -1.27", "Mo 3.16 -0.31 -3.40", "Mo 3.17 3.52 -1.28", "Mo -0.45 2.25 -3.40"]}, "run_times": ["the ground state of a slab in VASP, in PBEsol and then RPBE and then r²SCAN (66 atoms): 2,606 s on 16 vCPUs (Intel Xeon).", "a core hole of a slab in VASP, in PBEsol and then RPBE and then r²SCAN, 2 runs (66 atoms): 2,566 to 3,055 s each on 16 vCPUs (AMD EPYC)."]}